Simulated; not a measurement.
{"formula": "PbCd4Te5", "space_group": "Imm2", "property": "relaxed structure and formation energy", "method": {"name": "r²SCAN+rVV10", "program": "dft"}, "notes": ["A learned potential took the relaxation's first steps, and DFT finished it. No distortion of lower symmetry was looked for, except any that an order of spins or orbitals brings, so the crystal may be unstable against one.", "The values with spin–orbit coupling rest on a further run, with no atom moved. All the others leave it out. In our tests on four compounds of Pb, formation energies lay 0.12 eV per atom below measured enthalpies on average without the coupling, and 0.03 below with it.", "The hull is built from a list of measured and predicted phases of these elements, in the same method. Most of those were relaxed by a learned potential and then loosely by DFT, which in a few left the potential's cell as it was.", "Without spin–orbit coupling, which lowers free atoms of Tl, Pb, Bi and Po, the cohesive energy is too high.", "A label such as Cd1 counts that element's sites, in the structure's order.", "The formation energy is relative to fcc Pb, hcp Cd and trigonal Te.", "Our list of phases has no other structure of this formula, so none was compared.", "The relaxed crystal is itself among the listed phases, one from the Materials Project.", "Without spin–orbit coupling, the gap in r²SCAN+rVV10 of a compound of Pb, Bi or Po can be far wider than the real one, as it is in PbTe and Bi₂Te₃.", "With spin–orbit coupling a gap in r²SCAN+rVV10 is usually too narrow, so it needn't be nearer the real one than the gap without."], "values": {"formation_energy_eV_per_atom": -0.435, "energy_above_hull_meV_per_atom": 77, "cohesive_energy_eV_per_atom": 2.53, "band_gap_eV": 1.6, "gap_is_direct": false, "least_direct_gap_eV": 1.77, "density_g_per_cm3": 5.85, "volume_Å3_per_atom": 36.77, "magnetic_order": "none", "formation_energy_with_spin_orbit_eV_per_atom": -0.413, "band_gap_with_spin_orbit_eV": 1.41, "least_direct_gap_with_spin_orbit_eV": 1.58, "dimensions_of_bonding": 3, "is_polar": true, "nearest_neighbours_Å": {"Cd–Te": 2.82, "Pb–Te": 3.08}, "neighbours": {"Pb": "4 Te (2 at 3.08 and 2 at 3.17 Å) [PbTe₄ tetrahedron, angles 97 to 117°]", "Cd1": "4 Te (2 at 2.82 and 2 at 2.83 Å) [CdTe₄ tetrahedron, angles 106 to 113°]", "Cd2": "4 Te (2 at 2.82, 1 at 2.83 and 1 at 2.87 Å) [CdTe₄ tetrahedron, angles 107 to 116°]", "Te1": "2 Cd at 2.87 Å and 2 Pb at 3.08 Å", "Te2": "3 Cd at 2.82 Å and 1 Pb at 3.17 Å", "Te3": "4 Cd (1 at 2.82 and 3 at 2.83 Å)"}, "lowest_mixture_of_other_formulas": [{"formula": "CdTe", "space_group": "F-43m", "share_of_atoms": 0.8, "formation_energy_eV_per_atom": -0.517, "structure_is_from": "the Materials Project"}, {"formula": "PbTe", "space_group": "Fm-3m", "share_of_atoms": 0.2, "formation_energy_eV_per_atom": -0.489, "structure_is_from": "the Materials Project"}], "energy_above_that_mixture_meV_per_atom": 77}, "structure": {"cell": {"a": 4.626, "b": 24.133, "c": 6.588}, "sites": [["Pb", "2a", 0, 0, 0], ["Cd", "4d", 0, 0.2072, 0.003], ["Cd", "4d", 0, 0.3937, 0.9945], ["Te", "2b", 0, 0.5, 0.1902], ["Te", "4d", 0, 0.1119, 0.2516], ["Te", "4d", 0, 0.3009, 0.2572]], "relaxed_in": "r²SCAN+rVV10", "before_relaxation": {"source": "a calculated one from the Alexandria database", "space_group": "Imm2", "cell": {"a": 4.703, "b": 24.289, "c": 6.731}, "sites": [["Pb", "2a", 0, 0, 0], ["Cd", "4d", 0, 0.2056, 0.0068], ["Cd", "4d", 0, 0.3934, 0.9991], ["Te", "2b", 0, 0.5, 0.1971], ["Te", "4d", 0, 0.1105, 0.2579], ["Te", "4d", 0, 0.3002, 0.2613]]}}, "notes_on_the_results": {"notes": ["Through its 4 Te, Pb shares corners with 2 Pb (Pb–Te–Pb 97°) and 10 Cd. Through its 4 Te, Cd1 shares corners with 1 Pb and 11 Cd (Cd–Te–Cd 106 to 114°). Through its 4 Te, Cd2 shares corners with 4 Pb and 8 Cd (Cd–Te–Cd 106 to 127°).", "No moments survive from a start with parallel spins.", "The band gap is indirect, from a point near k = (0.17, 0.58, 0.03) to Γ. At their nearest, the two edges' k-points lie 0.27 Å⁻¹ apart. The least direct gap lies at a point near k = (0, 0, 0.13). Here k is in the reciprocal axes of the conventional cell."], "on_the_method": {"known_error": "On compounds with a large volume per atom in our tests, it missed measured formation enthalpies by 0.06 eV per atom and volumes by 1.7% on average. Its competing phases and elements may have used any of our builds. Put on one zero, their energies agreed within 0.13 meV per atom in nine of ten, but about one magnetic run in fifty ended in another state."}}, "run_times": {"relaxation_and_ground_state": ["The learned potential PET-MAD, first guess at the structure, which DFT may not use (10 atoms): 17 s on 4 vCPUs (AMD EPYC).", "r²SCAN+rVV10 single point, 2 runs (10 atoms): 17 s (15 k-points) and 29 s (25 k-points, spin-polarised) on 4 vCPUs (Intel Xeon).", "r²SCAN+rVV10 relaxation (10 atoms, 25 k-points, 6 steps): 51 s on 4 vCPUs (Intel Xeon).", "r²SCAN+rVV10 relaxation (10 atoms, 120 k-points, 5 steps): 30 s on 16 vCPUs (Intel Xeon).", "r²SCAN+rVV10 single point with band energies, 2 runs (10 atoms, 25 k-points): 27 s (bands at 59 k-points) and 28 s (bands at 39 k-points) on 16 vCPUs (Intel Xeon).", "r²SCAN+rVV10+SOC single point with band energies, 2 runs (10 atoms, 15 k-points): 22 s (bands at 11 k-points) and 25 s (with a search for the band edges over many further k-points) on 16 vCPUs (Intel Xeon).", "Together these used 43 vCPU-minutes."]}}